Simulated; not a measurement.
{"formula": "YFe", "space_group": "Pnma", "property": "plasma frequency and Fermi velocity", "method": {"name": "r²SCAN", "program": "The DFT code and BoltzTraP2 26.3.1", "known_error": "In our tests on 28 metals, its plasma frequencies missed the measured ones by 13% in the median and were mostly too high, most of all in the magnets Fe and FeSn, at 1.7 and 2.6 times the measured."}, "notes": ["BoltzTraP2 interpolated the bands from 430 irreducible k-points. The sums over the Fermi surface are at 300 K, without spin–orbit coupling, averaged over magnetic domains. The plasma frequency is Drude's, unscreened. All electrons are taken to have one mean free path λ, which isn't calculated. Correlations that make electrons heavier are left out.", "These are the figures of the magnetic order that is given, and can change much with that order.", "The remaining notes are on the crystal's structure and ground state.", "r²SCAN puts the magnetic metals Cr, Fe and Co too low in energy beside many of their compounds, so one that has been made can seem unstable, most of all where that element is among its competing phases.", "r²SCAN can give a metal moments that are too large, or that the real one lacks, and can choose the wrong order."], "caution": "The crystal's structure or ground state is in some doubt; see the notes after the results.", "values": {"plasma_frequency_eV": 1.68, "rms_fermi_velocity_1e5_m_per_s": 1.78, "resistivity_times_mean_free_path_1e-16_ohm_m2": 33.9, "lowest_plasma_frequency_eV": 1.02, "highest_plasma_frequency_eV": 2.4, "resistivity_times_mean_free_path_along_best_axis_1e-16_ohm_m2": 17.6, "resistivity_times_mean_free_path_along_worst_axis_1e-16_ohm_m2": 80.5}, "structure": {"cell": {"a": 7.75, "b": 3.888, "c": 5.865}, "sites": [["Y", "4c", 0.1794, 0.25, 0.1223], ["Fe", "4c", 0.0268, 0.25, 0.6102]], "relaxed_in": "r²SCAN", "starting_structure": "a calculated one from the Open Quantum Materials Database"}, "ground_state": {"method": "r²SCAN", "program": "dft", "energy_above_hull_meV_per_atom": 124, "magnetic_order": "antiferromagnetic"}, "notes_on_the_results": {"notes": ["The plasma frequency is 2.40 eV along b, 1.30 along a and 1.02 along c, with a root mean square of 1.68. On their own k-mesh, these sums have 0.75 states per eV and atom at the Fermi level.", "The resistivity times λ is 17.6 × 10⁻¹⁶ Ω m² along b, 51.6 along a and 80.5 along c, with a harmonic mean of 33.9.", "The remaining notes are on the crystal's structure and ground state.", "In its magnetic order, a distortion shifts atoms by up to 0.09 Å, which is averaged out in the structure that is given."]}, "run_times": {"this_property": ["r²SCAN single point with band energies, 5 runs (16 atoms, 325 k-points, spin-polarised): from 46 s (bands at 64 k-points) to 2.6 min (bands at 320 k-points) on 16 vCPUs, summing to 8.3 min.", "BoltzTraP2, band interpolation and Boltzmann transport, 3 runs (16 atoms, 26 bands): from 3 s (64 irreducible k-points) to 4 s (430 irreducible k-points) on 4 vCPUs (AMD EPYC), summing to 11 s.", "Together these used 2.2 vCPU-hours."]}}